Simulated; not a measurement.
{"subject": "Diffusion of one Au adatom on Zn(0001)", "series": ["Adatoms on Zn(0001), in which the adatom changes", "Au adatoms on metals' close-packed faces, in which the substrate's metal changes"], "substrate": "The cell has Zn₆₄ and one adatom, in 10.38 × 10.38 Å at 60°, and is 22.8 Å high. It was cut from the hcp crystal (a = 2.594 Å in r²SCAN+rVV10, and r²SCAN+rVV10's c/a of 1.881), with close-packed rows along x, and its lowest 32 atoms are held. The clean slab was relaxed in each semilocal method, also from one random shake, which found nothing lower by over 0.02 eV. No other reconstruction was tried, whatever the real face does.", "method": {"r²SCAN+rVV10": "Plane-wave PAW in the DFT code, with a cutoff of 450 eV (the middle of a smooth one), 3 × 3 k-points centred on Γ, Gaussian smearing of 0.15 eV extrapolated to zero, and a dipole correction. Sites and saddles were run without spin, unless a test of each found a lower magnetic state. Each site and saddle is converged to 0.03 eV/Å on DFT's own forces, and each saddle's DFT curvature along its path is negative or nearly zero, unless a doubt says otherwise. Forces had an SCF tolerance of 1e-6 eV an atom, which is looser than the default. Each energy had the default, and the program's search for lower electronic states.", "PBEsol": "Converged in the same way at its own lattice constant (+0.1%), with a cutoff of 420 eV. Its points began at r²SCAN+rVV10's, and it had no search of its own for other sites or paths.", "RPBE": "Converged in the same way at its own lattice constant (+3.2%), with a cutoff of 420 eV. Its points began at r²SCAN+rVV10's, and it had no search of its own for other sites or paths.", "search": "The learned potential PET-MAD-S v1.6.0, corrected to this case's 23 r²SCAN+rVV10 points, proposed the structures. From 6 unlike places it found 2 sites and traced 2 paths between sites, and 4 exchanges with one surface atom, of which DFT followed the lowest if it came within about 0.6 eV of the hops. Every energy here is DFT's, but which sites a saddle joins, and the stability of each point in other directions, rest on that corrected potential.", "left_out": "The energies have no zero-point or thermal part, and no spin–orbit coupling. The cell is neutral, and the surface has no defects but those named."}, "known_errors": ["Against 87 measured barriers on flat faces, mostly of metals, r²SCAN+rVV10's median error is 26% (0.08 eV), more often too high than too low, which misses our mark of 20%. Between cases that share an adatom or a substrate and differ by over 0.1 eV, it has the right order in 169 of 186 pairs, with a mean error of 47% of the mean difference. The measurements have errors too, and those of different laboratories sometimes differ severalfold. On the 67 that all three have, the median errors are 25% in r²SCAN+rVV10, 26% in PBEsol and 19% in RPBE.", "Against 26 measured adsorption energies of metal atoms, nearly all on metals, r²SCAN+rVV10's median error is 26% (0.53 eV; always guessing the measured median gives 15%), and it binds too strongly in 21. That misses our mark of 10%.", "A harder search from other starts, begun on another potential, was made for 24 random cases of this sort. It changed none of 31 barriers by over 0.03 eV, and 2 more had a value in only one of the searches. Rearranged structures are only met by chance, and it met one over 0.1 eV below the usual search's lowest in 1 of those cases. In one its lowest site was 1.6 eV (20%) higher.", "In 15 random cases on flat metals, two more layers with a finer k-mesh and more vacuum changed barriers by a mean of 0.01 eV (2% of their mean size) and at most 0.03 eV, and adsorption energies by a mean of 0.04 eV (1% or less of their mean size) and at most 0.14 eV. In 1 case the larger cell gave no barrier. In one more the two cells' lowest sites were unlike structures, 2.8 eV apart.", "In 11 random cases on flat metals, a wider cell changed barriers by a mean of 0.01 eV (3% of their mean size) and at most 0.07 eV, and adsorption energies by a mean of 0.04 eV (1% of their mean size) and at most 0.11 eV. In one more the two cells' lowest sites were unlike structures, 1.1 eV apart."], "meanings": "An adsorption energy is from the clean slab and the free atom, and is negative where the atom binds. A barrier for hopping is the highest saddle on the lowest route that was found from the adatom's lowest site to a copy of it, less that site's energy. A structure counts as rearranged, and not as a site, if an atom of the slab has left its place, or if the adatom lies over 2 Å below where it would touch the slab from above (by covalent radii). In an exchange the adatom takes a surface atom's place, and that atom becomes the adatom. Its barrier also counts from the lowest site.", "energies_eV": {"barrier for hopping, in the easiest direction": {"r²SCAN+rVV10": 0.118, "PBEsol": 0.101, "RPBE": 0.114}, "barrier for exchange with a surface atom": {"r²SCAN+rVV10": 0.696, "PBEsol": 0.618, "RPBE": 0.569}, "adsorption energy": {"r²SCAN+rVV10": -2.839, "PBEsol": -2.841, "RPBE": -2.106}}, "agreement_between_methods": ["The barrier for hopping spans 0.017 eV among these 3 methods, or 15% of their mean size.", "The adsorption energy spans 0.735 eV among these 3 methods, or 28% of their mean size.", "Of the easiest hop and exchange, the easiest hop is lower in r²SCAN+rVV10, PBEsol and RPBE.", "They agree on the sign of each energy that more than one of them gives."], "rates_per_second": {"about": "At 25, 100, 250 and 400 °C, for crossing one copy of that saddle from the site that its barrier counts from, by transition-state theory with no tunnelling or recrossing. Every method takes r²SCAN+rVV10's prefactors, which treat the adatom alone, on a held slab, as a quantum harmonic oscillator. The prefactors haven't been checked against measurements, and an error of 0.1 eV in a barrier changes a rate 49-fold at 25 °C and 5.6-fold at 400 °C.", "hopping, in the easiest direction": {"prefactor": "1.2e12, 1.2e12, 1.2e12, 1.2e12 (from vibrations of 1.5, 1.5 and 3.1 THz at the site, and 1.9 and 3.1 THz across the saddle)", "note": "The barrier is under 3 kT from 250 °C in r²SCAN+rVV10, PBEsol and RPBE. The motion is then no longer by separate hops, and the rate is only a scale.", "r²SCAN+rVV10": "1.2e10, 3.1e10, 8.9e10, 1.6e11", "PBEsol": "2.4e10, 5.3e10, 1.3e11, 2.1e11", "RPBE": "1.4e10, 3.5e10, 9.7e10, 1.7e11", "fastest_over_slowest": "1.9, 1.7, 1.5, 1.3"}, "exchange with a surface atom": {"prefactor": "1.2e12, 1.2e12, 1.2e12, 1.2e12 (assumed to be that for hopping in the easiest direction, so these rates may be tenfold off or more)", "r²SCAN+rVV10": "2.1e0, 4.8e2, 2.4e5, 7.5e6", "PBEsol": "4.4e1, 5.5e3, 1.4e6, 2.9e7", "RPBE": "2.9e2, 2.5e4, 4.0e6, 6.7e7", "fastest_over_slowest": "1.4e2, 52, 17, 8.9"}}, "routes_in_r²SCAN+rVV10": {"barrier for hopping, in the easiest direction": "Routes of this height span the whole plane. On the corrected potential one of them has 2 moves, of 1.5 and 1.5 Å, and advances by (1.3, -2.2) Å.", "barrier for exchange with a surface atom": "On the corrected potential the Zn atom that is pushed out ends 2.6 Å from where the adatom was."}, "sites_and_saddles_in_r²SCAN+rVV10": {"lowest site": {"place": "an hcp hollow (above an atom of the second layer)", "nearest_neighbours_A": "3 Zn at 2.56", "height_over_the_clean_slab's_outermost_atom_A": 2.33, "most_displaced_atom_of_the_slab": "Zn, by 0.49 Å", "adatom's_Hirshfeld_moment_muB": 0.0, "change_in_the_work_function_eV": 0.31, "atoms_around_the_adatom_A": "Au 0.00 0.00 0.00; Zn 1.36 -0.78 -2.02; Zn 0.00 1.57 -2.02; Zn -1.36 -0.78 -2.02; Zn -2.58 1.49 -2.36; Zn 0.00 -2.98 -2.36; Zn 2.58 1.49 -2.36"}, "saddle of the hop": {"energy_over_the_lowest_site_eV": 0.118, "place": "a bridge", "nearest_neighbours_A": "2 Zn at 2.51, 1 Zn at 2.86, 1 Zn at 2.90", "height_over_the_clean_slab's_outermost_atom_A": 2.12, "most_displaced_atom_of_the_slab": "Zn, by 0.31 Å", "adatom's_Bader_charge_e": -0.54, "adatom's_Hirshfeld_moment_muB": 0.0, "change_in_the_work_function_eV": 0.31, "adatom's_rough_share_of_the_motion_along_the_path": 0.79, "atoms_around_the_adatom_A": "Au 0.00 0.00 0.00; Zn 0.70 -1.23 -2.07; Zn -0.71 1.22 -2.07; Zn 1.91 1.10 -1.82; Zn -1.94 -1.12 -1.85; Zn 0.65 3.39 -2.13; Zn 3.26 -1.13 -2.13; Zn -3.27 1.12 -2.14; Zn -0.67 -3.39 -2.14"}, "saddle of the exchange": {"energy_over_the_lowest_site_eV": 0.696, "nearest_neighbours_A": "1 Zn at 2.39, 1 Zn at 2.47, 1 Zn at 2.61, 1 Zn at 2.68", "height_over_the_clean_slab's_outermost_atom_A": 1.6, "most_displaced_atom_of_the_slab": "Zn, by 2.12 Å, with its neighbours 1 Au at 2.39, 1 Zn at 2.42, 1 Zn at 2.69 Å", "adatom's_Bader_charge_e": -0.58, "adatom's_Hirshfeld_moment_muB": 0.0, "change_in_the_work_function_eV": 0.31, "adatom's_rough_share_of_the_motion_along_the_path": 0.41, "atoms_around_the_adatom_A": "Au 0.00 0.00 0.00; Zn 1.39 -1.94 0.13; Zn -0.69 1.41 -1.90; Zn -1.90 -0.95 -1.52; Zn 1.91 1.23 -1.41; Zn -0.58 -3.18 -1.57; Zn 3.26 -0.98 -1.56; Zn -3.25 1.28 -1.65; Zn 0.70 3.55 -1.63; Zn -0.62 -0.22 -3.99"}, "end of the exchange": {"nearest_neighbours_A": "2 Zn at 2.61, 2 Zn at 2.63, 1 Zn at 2.64, 1 Zn at 2.65, 1 Zn at 2.66, 1 Zn at 2.88, 1 Zn at 2.89, 1 Zn at 2.93", "height_over_the_clean_slab's_outermost_atom_A": 0.1, "most_displaced_atom_of_the_slab": "Zn, by 2.72 Å, with its neighbours 1 Au at 2.64, 1 Zn at 2.89, 1 Zn at 2.92 Å", "place": "in the place of the atom that it pushed out", "adatom's_Bader_charge_e": -0.86, "adatom's_Hirshfeld_moment_muB": 0.0, "change_in_the_work_function_eV": 0.23, "atoms_around_the_adatom_A": "Au 0.00 0.00 0.00; Zn -2.61 -0.01 -0.06; Zn -1.29 2.27 -0.06; Zn -1.31 -2.28 -0.08; Zn 1.32 2.27 -0.08; Zn 1.09 -0.60 2.32; Zn 1.34 -2.29 -0.04; Zn 2.66 -0.01 -0.03; Zn 1.31 0.74 -2.46; Zn 0.02 -1.51 -2.47; Zn -1.28 0.74 -2.53; Zn 0.01 2.98 -2.54; Zn -2.57 -1.50 -2.54; Zn 2.60 -1.50 -2.52"}, "other site 1": {"energy_over_the_lowest_site_eV": 0.033, "place": "an fcc hollow (above no atom of the second layer)", "nearest_neighbours_A": "1 Zn at 2.55, 2 Zn at 2.56", "height_over_the_clean_slab's_outermost_atom_A": 2.24, "most_displaced_atom_of_the_slab": "Zn, by 0.24 Å", "adatom's_Hirshfeld_moment_muB": 0.0, "change_in_the_work_function_eV": 0.3, "atoms_around_the_adatom_A": "Au 0.00 0.00 0.00; Zn 0.00 -1.56 -2.02; Zn -1.35 0.79 -2.02; Zn 1.36 0.79 -2.02; Zn -2.61 -1.51 -2.24; Zn 2.61 -1.51 -2.24; Zn 0.00 3.02 -2.24"}}, "clean_surface": {"work_function_eV": {"r²SCAN+rVV10": 3.97, "PBEsol": 3.94, "RPBE": 3.68}, "top_layer's_d_band_centre_from_the_Fermi_level_eV": {"r²SCAN+rVV10": {"Zn": -7.55}}}, "free_atom": {"moment_muB": {"r²SCAN+rVV10": 1.0, "PBEsol": 1.0, "RPBE": 1.0}}, "run_times": ["r²SCAN+rVV10 relaxation of a bulk metal in the DFT code (2 atoms): 10 s on 8 vCPUs (AMD EPYC).", "r²SCAN+rVV10 relaxation of a clean slab (64 atoms): 138 s on 16 vCPUs (AMD EPYC).", "search for sites and paths on the learned potential PET-MAD-S v1.6.0 (65 atoms): 315 s on 8 vCPUs (AMD EPYC).", "r²SCAN+rVV10 single points that steer the search in the DFT code, 4 runs (65 atoms): 10 to 17 s each on one H100.", "search for sites and paths on the learned potential PET-MAD-S v1.6.0, corrected to the DFT points so far, 4 runs (65 atoms): 169 to 296 s each on 8 vCPUs (AMD EPYC, Intel Xeon).", "r²SCAN+rVV10 points that settle a minimum, and its search for lower states, in the DFT code, 3 runs (65 atoms): 33 to 38 s each on one H100.", "r²SCAN+rVV10 points that settle a saddle, and its search for lower states, in the DFT code, 2 runs (65 atoms): 34 to 35 s each on one H100.", "r²SCAN+rVV10 single point of a clean slab, with the search for lower states, in the DFT code (64 atoms): 156 s on 16 vCPUs (AMD EPYC).", "r²SCAN+rVV10 states of a free atom in the DFT code (1 atoms): 21 s on 8 vCPUs (AMD EPYC).", "r²SCAN+rVV10 single points for the adatom's vibrations in the DFT code, 2 runs (65 atoms): 21 to 26 s each on one H100.", "PBEsol relaxation of a bulk metal in the DFT code (2 atoms): 8 s on 8 vCPUs (AMD EPYC).", "PBEsol relaxation of a clean slab, 2 runs (64 atoms): 14 to 156 s each on 16 vCPUs (AMD EPYC).", "PBEsol single point of a clean slab, with the search for lower states, in the DFT code (64 atoms): 84 s on 16 vCPUs (AMD EPYC).", "PBEsol states of a free atom in the DFT code (1 atoms): 10 s on 8 vCPUs (AMD EPYC).", "PBEsol points that settle a minimum, and its search for lower states, in the DFT code, 2 runs (65 atoms): 28 to 34 s each on one H100.", "PBEsol points that settle a saddle, and its search for lower states, in the DFT code, 2 runs (65 atoms): 33 s each on one H100.", "RPBE relaxation of a bulk metal in the DFT code (2 atoms): 8 s on 8 vCPUs (AMD EPYC).", "RPBE relaxation of a clean slab, 2 runs (64 atoms): 20 to 102 s each on 16 vCPUs (AMD EPYC, Intel Xeon).", "RPBE single point of a clean slab, with the search for lower states, in the DFT code (64 atoms): 134 s on 16 vCPUs (Intel Xeon).", "RPBE states of a free atom in the DFT code (1 atoms): 9 s on 8 vCPUs (AMD EPYC).", "RPBE points that settle a minimum, and its search for lower states, in the DFT code, 2 runs (65 atoms): 29 to 34 s each on one H100.", "RPBE points that settle a saddle, and its search for lower states, in the DFT code, 2 runs (65 atoms): 37 to 46 s each on one H100."]}